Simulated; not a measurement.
{"formula": "Ba3In2Ge4", "space_group": "C2/m", "property": "plasma frequency and Fermi velocity", "method": {"name": "r²SCAN", "program": "The DFT code and BoltzTraP2 26.3.1", "known_error": "In our tests on 28 metals, its plasma frequencies missed the measured ones by 13% in the median and were mostly too high, most of all in the magnets Fe and FeSn, at 1.7 and 2.6 times the measured."}, "notes": ["BoltzTraP2 interpolated the bands from 516 irreducible k-points. The sums over the Fermi surface are at 300 K, without spin–orbit coupling. The plasma frequency is Drude's, unscreened. All electrons are taken to have one mean free path λ, which isn't calculated. Correlations that make electrons heavier are left out."], "structure": {"cell": {"a": 12.987, "b": 4.533, "c": 9.317, "beta": 92.32}, "sites": [["Ba", "2a", 0, 0, 0], ["Ba", "4i", 0.3372, 0, 0.3296], ["In", "4i", 0.3688, 0, 0.7027], ["Ge", "4i", 0.0314, 0, 0.373], ["Ge", "4i", 0.2972, 0, 0.9741]], "relaxed_in": "r²SCAN", "starting_structure": "a calculated one from the Alexandria database"}, "values": {"plasma_frequency_eV": 3.2, "rms_fermi_velocity_1e5_m_per_s": 5.2, "resistivity_times_mean_free_path_1e-16_ohm_m2": 25.8, "lowest_plasma_frequency_eV": 2.84, "highest_plasma_frequency_eV": 3.59, "resistivity_times_mean_free_path_along_best_axis_1e-16_ohm_m2": 21.0, "resistivity_times_mean_free_path_along_worst_axis_1e-16_ohm_m2": 32.2}, "ground_state": {"method": "r²SCAN", "program": "dft", "energy_above_hull_meV_per_atom": 52, "magnetic_order": "none"}, "notes_on_the_results": {"notes": ["The plasma frequency is 3.59 eV along b, 3.13 at 15° from the normal to the ab plane and 2.84 at 15° from a, with a root mean square of 3.20. On their own k-mesh, these sums have 0.44 states per eV and atom at the Fermi level.", "The resistivity times λ is 21.0 × 10⁻¹⁶ Ω m² along b, 26.6 at 24° from the normal to the ab plane and 32.2 at 11° from [10−1], with a harmonic mean of 25.8."]}, "run_times": {"this_property": ["r²SCAN single point with band energies, 5 runs (9 atoms, 162 k-points): from 12 s (bands at 73 k-points) to 20 s (bands at 320 k-points) on 16 vCPUs, summing to 87 s.", "BoltzTraP2, band interpolation and Boltzmann transport, 3 runs (9 atoms, 4 bands): from 3 s (73 irreducible k-points) to 5 s (516 irreducible k-points) on 4 vCPUs (AMD EPYC), summing to 11 s.", "Together these used 24 vCPU-minutes."]}}